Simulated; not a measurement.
{"formula": "Ti3TeO8", "space_group": "P1", "property": "spontaneous polarisation and its reversal", "method": {"name": "r²SCAN, by the Berry phase along a path from a relaxed non-polar structure, at 0 K", "program": "The DFT code, with our own scripts for that structure, the path, the branch and the barrier", "known_error": "The error of these figures isn't known, since our tests against measurement counted no such run."}, "notes": ["Of six far references that were found, DFT was given only the two that a learned potential, PET-OMat, chose after relaxing each itself. No value here is the potential's.", "References were sought only in the crystal's primitive cell. An antipolar order that needs a larger cell wasn't tried, and could lie far lower, even below the crystal.", "The search can miss a real ferroelectric, as in our tests it did NaNO₂, which reverses by turning its groups.", "The values leave out spin–orbit coupling.", "The remaining notes are on the crystal's structure and ground state.", "In a wide-gap oxide of Ti, V, Nb, Ta, Mo or W, the gap in r²SCAN is typically 0 to 15% below the measured edge of absorption, by our tests."], "caution": "Some of these results are doubtful; see the notes after them.", "values": {"spontaneous_polarisation_μC_per_cm2": null, "switching_barrier_upper_bound_meV_per_atom": null, "polar_well_depth_upper_bound_meV_per_atom": null, "ideal_switching_field_upper_bound_MV_per_cm": null}, "structure": {"cell": {"a": 5.385, "b": 5.452, "c": 7.682, "alpha": 84.19, "beta": 85.38, "gamma": 76.59}, "sites": [["Ti", "1a", 0, 0, 0], ["Ti", "1a", 0.1795, 0.4974, 0.7524], ["Ti", "1a", 0.4777, 1.0038, 0.2561], ["Te", "1a", 0.7536, 0.4003, 0.4919], ["O", "1a", 0.0982, 0.1935, 0.8117], ["O", "1a", 0.0973, 0.678, 0.9435], ["O", "1a", 0.1498, 0.0395, 0.1947], ["O", "1a", 0.5214, 0.4858, 0.6837], ["O", "1a", 0.4903, 0.2165, 0.4125], ["O", "1a", 0.6211, 0.6725, 0.3305], ["O", "1a", 0.6591, 0.0794, 0.0567], ["O", "1a", 0.971, 0.624, 0.5826]], "relaxed_in": "r²SCAN", "starting_structure": "a calculated one from the Alexandria database"}, "ground_state": {"method": "r²SCAN", "program": "dft", "energy_above_hull_meV_per_atom": 137, "magnetic_order": "none"}, "notes_on_the_results": {"notes": ["This run failed a check, so its figures are only in these notes, as calculated, and aren't given as values. The route that was found is so long and so high that it says little of the crystal's own polarisation.", "The polarisation came out as 38.6 μC/cm², along [−1 0.01 0]. The polarisation is the change from the reference, a non-polar structure halfway to the reversed crystal, on the one branch that the Berry phase follows over 10 points of a path from there to the crystal, which are interpolated and not relaxed. It is the charge that this route carries, and one that moves other atoms, or turns whole molecules, can give another size or the opposite sign.", "Relaxed with its symmetry held, the reference has space group P-1, and came out 202 meV per atom above the crystal.", "With its own axes and origin, it has a = 5.315 Å, b = 6.161 Å, c = 6.701 Å, alpha = 75.34°, beta = 79.08° and gamma = 73.27°, with Ti at 1a (0, 0, 0), Ti at 2i (0.478, 0.7958, 0.3555), Te at 1c (0, 0.5, 0), O at 1f (0.5, 0, 0.5), O at 1h (0.5, 0.5, 0.5), O at 2i (0.1866, 0.9027, 0.2362), O at 2i (0.2158, 0.7286, 0.8934) and O at 2i (0.2344, 0.2239, 0.8585).", "From the reference to the crystal, the crystal's sites move along the polarisation by Ti1 +0.28, Ti2 +0.38, Ti3 −0.02, Te +0.25, O1 −0.26, O2 +0.33, O3 +0.52, O4 −0.14, O5 −0.60, O6 −0.56, O7 +0.51 and O8 +0.19 Å, measured from the mean of the O atoms. The largest shift in any direction is 1.37 Å, of O.", "Barrier to reversal: at most 223 meV per atom, at 46% of the way from the crystal to the reference. The points between the two are interpolated and not relaxed, so the hump may be far smaller or absent on a better path, and another route could be easier. Without the hump, the barrier would be the reference's own height.", "Ideal switching field: at most 180 MV/cm, from the path's steepest slope of the energy against the polarisation, with the whole crystal turning over at once. Real crystals switch at far lower fields, by moving the walls between domains, if they don't break down first.", "The path has a gap at every point that was calculated, and the reference's is 0.20 eV.", "Another reference, in space group P-1, lies 101 meV per atom above the crystal, so the polar well is at most that deep. Its unrelaxed path's barrier is 638 meV per atom. By that route the polarisation would be 132 μC/cm² along [0.01 1 −0.99], since other atoms end in other places, and so more or less charge is carried across the crystal.", "The search found only far references, which take a large shear, or a shift of over 1.2 Å for some atom or 0.56 Å as a root mean square. A real crystal may well not switch by so long a route."]}, "run_times": {"this_property": ["The learned potential PET-OMat, screening of polarisation-switching paths (12 atoms, 6 paths): 41 s on 4 vCPUs (AMD EPYC).", "r²SCAN relaxation, 4 runs (12 atoms): from 9 s (64 k-points, 6 steps) to 21 s (60 k-points, 14 steps) on 16 vCPUs, summing to 56 s.", "r²SCAN single point, 2 runs (12 atoms): 8 s (210 k-points) and 14 s (280 k-points) on 16 vCPUs.", "r²SCAN single point with band energies, 3 runs (12 atoms): from 7 s (120 k-points, bands at 45 k-points) to 20 s (64 k-points, bands at 240 k-points) on 16 vCPUs, summing to 37 s.", "r²SCAN single point with band energies (12 atoms, 64 k-points, bands at 29 k-points): 11 s on 4 vCPUs (Intel Xeon).", "r²SCAN single point with Berry-phase polarisation, 21 runs (12 atoms): from 9 s (294 k-points) to 26 s (336 k-points) on 16 vCPUs, summing to 5.0 min.", "Together these used 1.9 vCPU-hours."]}}